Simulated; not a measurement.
{"formula": "YMn2O5", "space_group": "Pbam", "property": "electric field gradients and quadrupole couplings", "method": {"name": "r²SCAN+U (U = 1.7 eV on Mn)", "program": "dft", "known_error": "In our tests on 74 crystals, none a known magnet or with a U, 83 quadrupole couplings lay typically 10% from the measured ones, but small ones can be far off, and in four salts with nearly degenerate d orbitals Fe's Mössbauer splittings were mostly 1.6 to 3 times too large."}, "notes": ["The gradients are for atoms at rest. Vzz is the tensor's principal value of largest size. A coupling is the size of eQVzz/h, for the isotope's tabulated quadrupole moment Q (Stone, IAEA, INDC(NDS)-0833, 2021). A site's number counts its element's sites in the structure's order.", "The remaining notes are on the crystal's structure and ground state.", "In our tests on oxides, the gap in r²SCAN with a U missed measured ones by 0.5 eV on average, and was about as often too wide as too narrow.", "r²SCAN+U can choose the wrong magnetic order, or give one to a crystal that really has none."], "caution": "Some of these results are doubtful; see the notes after them.", "structure": {"cell": {"a": 7.266, "b": 8.49, "c": 5.686}, "sites": [["Y", "4g", 0.1379, 0.3288, 0], ["Mn", "4e", 0, 0, 0.2548], ["Mn", "4h", 0.0873, 0.6507, 0.5], ["O", "4f", 0, 0.5, 0.2713], ["O", "4g", 0.1624, 0.056, 0], ["O", "4h", 0.1512, 0.0675, 0.5], ["O", "8i", 0.1053, 0.794, 0.2428]], "relaxed_in": "r²SCAN+U (U = 1.7 eV on Mn)", "starting_structure": "a calculated one from the Materials Project"}, "values": {"sites": {"Y": {"Vzz_1e21_V_per_m2": 5.42, "asymmetry": 0.45}, "Mn1": {"Vzz_1e21_V_per_m2": 1.14, "asymmetry": 0.88, "Vzz_axis": "at 47° to its shortest bond (to O)", "isotope": "55Mn", "quadrupole_coupling_size_MHz": 9.13, "highest_NQR_line_MHz": 2.46}, "Mn2": {"Vzz_1e21_V_per_m2": 1.01, "asymmetry": 0.5, "Vzz_axis": "at 51° to its shortest bond (to O)", "isotope": "55Mn", "quadrupole_coupling_size_MHz": 8.05, "highest_NQR_line_MHz": 2.31}, "O1": {"Vzz_1e21_V_per_m2": -3.88, "asymmetry": 0.03, "isotope": "17O", "quadrupole_coupling_size_MHz": 2.4, "highest_NQR_line_MHz": 0.72}, "O2": {"Vzz_1e21_V_per_m2": -4.97, "asymmetry": 0.76, "isotope": "17O", "quadrupole_coupling_size_MHz": 3.07, "highest_NQR_line_MHz": 0.845}, "O3": {"Vzz_1e21_V_per_m2": -9.87, "asymmetry": 0.01, "isotope": "17O", "quadrupole_coupling_size_MHz": 6.11, "highest_NQR_line_MHz": 1.83}, "O4": {"Vzz_1e21_V_per_m2": 5.63, "asymmetry": 0.54, "isotope": "17O", "quadrupole_coupling_size_MHz": 3.49, "highest_NQR_line_MHz": 0.995}}}, "ground_state": {"method": "r²SCAN+U", "program": "dft", "energy_above_hull_meV_per_atom": 0, "magnetic_order": "antiferromagnetic"}, "notes_on_the_results": {"notes": ["By Löwdin's projections, Mn1's d orbitals hold 4.98 electrons, and dxy + dx²−y² − (dxz + dyz)/2 − dz² is 0.00, with z along the axis of Vzz; Mn2's d orbitals hold 5.04 electrons, and dxy + dx²−y² − (dxz + dyz)/2 − dz² is +0.18, with z along the axis of Vzz. These counts move charge from anions to cations, so they compare only between sites with like neighbours, and to about 0.03 electron. A positive imbalance makes Vzz more positive, but uneven p orbitals, which aren't counted, often outweigh it.", "The gradients are those of the magnetic state, whose order, uneven filling of the orbitals or slight distortion can give a site a gradient or an asymmetry that the structure's symmetry forbids. Where it makes a site's atoms differ, the largest is given. Vzz runs from +0.84 to +1.01 at Mn2, from −4.97 to −4.78 at O2 and from −9.87 to −8.96 at O3. An NQR line leaves out the hyperfine field of that order, which would split it.", "Where the asymmetry is near 1, Vzz's sign and axis say little.", "The remaining notes are on the crystal's structure and ground state.", "The electrons with a U may settle in several states, and this is the lowest that a search found in this cell."]}, "run_times": {"this_property": ["r²SCAN+U single point with electric field gradients (64 atoms, 64 k-points, spin-polarised): 3.0 min on 16 vCPUs (AMD EPYC).", "r²SCAN+U single point (64 atoms, 64 k-points, spin-polarised): 5.1 min on 16 vCPUs (AMD EPYC).", "Together these used 2.1 vCPU-hours."]}}